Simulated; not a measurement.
{"formula": "Mg7Ag2Au2", "space_group": "Imm2", "property": "relaxed structure and formation energy", "method": {"name": "r²SCAN", "program": "our DFT code", "known_error": "On alloys and other crystals with few anions or none in our tests, it missed measured formation enthalpies by 0.05 eV per atom and volumes by 1.5% on average. Its competing phases and elements may have used any of our builds. Put on one zero, their energies agreed within 0.13 meV per atom in nine of ten, but about one magnetic run in fifty ended in another state."}, "notes": ["A learned potential took the relaxation's first steps, and DFT finished it. No distortion of lower symmetry was looked for, except any that an order of spins or orbitals brings, so the crystal may be unstable against one.", "The values with spin–orbit coupling rest on a further run, with no atom moved. All the others leave it out. In our tests on six compounds, our DFT code and VASP differed by 0.01 eV per atom on average in the coupling's effect on the formation energy.", "The hull is built from a list of measured and predicted phases of these elements, in the same method. Most of those were relaxed by a learned potential and then loosely by DFT, which in a few left the potential's cell as it was.", "In our tests the cohesive energies of 22 transition metals missed by 0.4 eV per atom on average, and a compound carries its elements' errors in proportion.", "The states at the Fermi level are averaged over about 0.1 eV.", "A label such as Mg1 counts that element's sites, in the structure's order.", "The formation energy is relative to hcp Mg, fcc Ag and fcc Au.", "Our list of phases has no other structure of this formula, so none was compared."], "structure": {"cell": {"a": 4.505, "b": 12.393, "c": 7.522}, "sites": [["Mg", "2a", 0, 0, 0], ["Mg", "4d", 0, 0.1393, 0.3455], ["Mg", "4d", 0, 0.3346, 0.5741], ["Mg", "4d", 0, 0.3588, 0.1522], ["Ag", "2a", 0, 0, 0.6323], ["Ag", "2b", 0, 0.5, 0.8342], ["Au", "4d", 0, 0.2057, 0.8711]], "relaxed_in": "r²SCAN", "before_relaxation": {"source": "a calculated one from the Alexandria database", "space_group": "Imm2", "cell": {"a": 4.521, "b": 12.498, "c": 7.624}, "sites": [["Mg", "2a", 0, 0, 0], ["Mg", "4d", 0, 0.1403, 0.3462], ["Mg", "4d", 0, 0.3353, 0.5752], ["Mg", "4d", 0, 0.3594, 0.155], ["Ag", "2a", 0, 0, 0.632], ["Ag", "2b", 0, 0.5, 0.8349], ["Au", "4d", 0, 0.207, 0.8733]]}}, "values": {"formation_energy_eV_per_atom": -0.35, "energy_above_hull_meV_per_atom": 25, "cohesive_energy_eV_per_atom": 2.58, "band_gap_eV": 0.0, "states_at_fermi_level_per_eV_per_atom": 0.3, "unenhanced_sommerfeld_coefficient_mJ_per_K2_per_mol_of_atoms": 0.7, "density_g_per_cm3": 6.17, "volume_Å3_per_atom": 19.09, "magnetic_order": "none", "formation_energy_with_spin_orbit_eV_per_atom": -0.361, "band_gap_with_spin_orbit_eV": 0.0, "states_at_fermi_level_with_spin_orbit_per_eV_per_atom": 0.3, "dimensions_of_bonding": 3, "is_polar": true, "nearest_neighbours_Å": {"Mg–Au": 2.73, "Mg–Ag": 2.76}, "neighbours": {"Mg1": "2 Au at 2.73 Å, 3 Ag (1 at 2.77 and 2 at 3.38 Å) and 6 Mg (4 at 3.10 and 2 at 3.12 Å)", "Mg2": "3 Ag (1 at 2.76 and 2 at 2.84 Å), 2 Au at 2.97 Å and 7 Mg at 2.97 to 3.22 Å", "Mg3": "3 Au (1 at 2.75 and 2 at 2.77 Å), 1 Ag at 2.83 Å and 8 Mg at 2.97 to 3.34 Å", "Mg4": "3 Au (1 at 2.84 and 2 at 2.90 Å), 3 Ag (2 at 2.86 and 1 at 2.96 Å) and 7 Mg at 3.08 to 3.50 Å", "Ag1": "7 Mg (2 at 2.76, 1 at 2.77 and 4 at 2.86 Å), 2 Au at 3.12 Å and 2 Ag at 3.18 Å", "Ag2": "10 Mg (8 at 2.83 to 2.96 and 2 at 3.38 Å) and 2 Ag at 3.18 Å", "Au": "9 Mg at 2.73 to 2.97 Å and 1 Ag at 3.12 Å"}, "lowest_mixture_of_other_formulas": [{"formula": "MgAg", "space_group": "Pm-3m", "share_of_atoms": 0.364, "formation_energy_eV_per_atom": -0.211, "structure_is_from": "the Materials Project"}, {"formula": "Mg3Au", "space_group": "P-3c1", "share_of_atoms": 0.364, "formation_energy_eV_per_atom": -0.434, "structure_is_from": "the Materials Project"}, {"formula": "Mg2Au", "space_group": "Pnma", "share_of_atoms": 0.273, "formation_energy_eV_per_atom": -0.512}], "energy_above_that_mixture_meV_per_atom": 25}, "notes_on_the_results": {"notes": ["The relaxed crystal is itself among the listed phases, one from Alexandria.", "No lower state came from starting with parallel spins."]}, "run_times": {"relaxation_and_ground_state": ["The learned potential PET-MAD, first guess at the structure, which DFT may not use (11 atoms): 17 s on 4 vCPUs (AMD EPYC).", "Our DFT code, r²SCAN single point, 4 runs (11 atoms): from 15 s (192 k-points, light settings) to 21 s (45 k-points, spin-polarised) on 4 vCPUs (AMD EPYC), summing to 70 s.", "Our DFT code, r²SCAN single point (11 atoms, 480 k-points): 13 s on 16 vCPUs (AMD EPYC).", "Our DFT code, r²SCAN relaxation (11 atoms, 192 k-points, 4 steps): 13 s on 16 vCPUs (AMD EPYC).", "Our DFT code, r²SCAN single point with band energies (11 atoms, 240 k-points, bands at 193 k-points): 23 s on 16 vCPUs (AMD EPYC).", "Our DFT code, r²SCAN single point with density of states (11 atoms, 135 k-points, 1,080-point k-mesh for the density of states): 20 s on 16 vCPUs (AMD EPYC).", "Our DFT code, r²SCAN+SOC single point with density of states (11 atoms, 135 k-points, 1,080-point k-mesh for the density of states): 56 s on 16 vCPUs (AMD EPYC).", "Together these used 39 vCPU-minutes."]}}